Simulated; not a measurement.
{"formula": "BaY2ZnO5", "space_group": "Pnma", "property": "relaxed structure and ground state", "method": {"name": "BLYP", "program": "dft", "in_general": "The crystal is relaxed with density functional theory in a plane-wave PAW code, using BLYP, a GGA functional, with spin. DFT starts from a learned potential's guess (PET-MAD or PET-OMat) where that lies near the starting structure, and from the starting structure too where the guess goes far. A few collinear magnetic orders are tried wherever a moment survives, and the relaxation keeps the starting symmetry unless such an order lowers it. All this is at 0 K, for perfectly ordered crystals, without zero-point energy, spin–orbit coupling, a Hubbard U or long-range dispersion forces."}, "structure": {"cell": {"a": 12.548, "b": 5.81, "c": 7.237}, "sites": [["Ba", "4c", 0.1024, 0.25, 0.078], ["Y", "4c", 0.2083, 0.25, 0.6166], ["Y", "4c", 0.4258, 0.25, 0.8976], ["Zn", "4c", 0.3517, 0.25, 0.3078], ["O", "4c", 0.4006, 0.25, 0.5728], ["O", "8d", 0.067, 0.5015, 0.6607], ["O", "8d", 0.2245, 0.4992, 0.3555]], "relaxed_in": "BLYP", "starting_structure": "a measured one from the Crystallography Open Database", "before_relaxation": {"space_group": "Pnma", "cell": {"a": 12.324, "b": 5.706, "c": 7.068}, "sites": [["Ba", "4c", 0.0996, 0.25, 0.0767], ["Y", "4c", 0.2063, 0.25, 0.622], ["Y", "4c", 0.4266, 0.25, 0.8956], ["Zn", "4c", 0.3495, 0.25, 0.3058], ["O", "4c", 0.394, 0.25, 0.575], ["O", "8d", 0.063, 0.513, 0.667], ["O", "8d", 0.243, 0.52, 0.355]]}}, "values": {"volume_Å3_per_atom": 14.66, "density_g_per_cm3": 5.8, "formation_energy_eV_per_atom": -2.984, "band_gap_eV": 3.25, "least_direct_gap_eV": 3.25, "magnetic_order": "none"}, "measured": ["Measured at an unlisted temperature: a = 12.324 Å, b = 5.706 Å and c = 7.068 Å (Michel and Raveau, Journal of Solid State Chemistry, 1983; COD 1001250). The relaxed volume is 6.2% larger. In the measured cell, the relaxed fractional coordinates put every atom within 0.26 Å of its measured place."], "notes_on_the_results": {"notes": ["Relaxed BaY₂ZnO₅: space group Pnma, 36 atoms in the primitive cell, 14.66 Å³ per atom, 5.80 g/cm³", "Neighbours: Ba has 11 O at 2.76 to 3.38 Å and 1 Zn at 3.25 Å. Y1 and Y2 have 7 O at 2.32 to 2.43 Å and 1 Zn at 2.87 to 3.11 Å. Zn has 5 O (1 at 2.01, 2 at 2.06 and 2 at 2.18 Å) and 2 Y at 2.87 and 3.11 Å [ZnO₅ square pyramid]. O1 has 1 Zn at 2.01 Å, 2 Y at 2.37 and 2.43 Å and 3 Ba (1 at 2.76 and 2 at 2.91 Å). O2 and O3 have 1 Zn at 2.06 to 2.18 Å, 3 Y at 2.32 to 2.41 Å and 2 Ba at 2.91 to 3.38 Å. The shortest Y–Y distance is 3.40 Å and Ba–Y 3.59 Å.", "DFT ends in this structure both from the starting structure and from a learned potential's guess.", "Formation energy: −2.984 eV per atom, from bcc Ba (space group Im-3m), hcp Y (space group P6_3/mmc), hcp Zn (space group P6_3/mmc) and O₂ molecules.", "Magnetism: no moments survive from a start with parallel spins.", "Band gap (BLYP): 3.25 eV, direct, at Γ."]}, "run_times": {"this_calculation": ["The learned potential PET-MAD, first guess at the structure, which DFT may not use (36 atoms): 11 s on 4 vCPUs (Intel Xeon).", "BLYP single point, 2 runs (36 atoms, 24 k-points, spin-polarised): 32 to 33 s each on 4 vCPUs (AMD EPYC).", "BLYP single point (36 atoms, 105 k-points): 12 s on 16 vCPUs (AMD EPYC).", "BLYP relaxation, 2 runs (36 atoms, 6 steps): 25 s (18 k-points) and 28 s (24 k-points) on 16 vCPUs (AMD EPYC).", "BLYP single point with band energies (36 atoms, 16 k-points, bands at 58 k-points): 14 s on 16 vCPUs (AMD EPYC).", "BLYP single point with band energies, 2 runs (36 atoms, 16 k-points): 18 s (bands at 12 k-points) and 29 s (bands at 15 k-points) on 4 vCPUs (AMD EPYC).", "Together these used 29 vCPU-minutes."]}}